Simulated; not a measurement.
{"formula": "Na3Ce3PaS8", "space_group": "R-3m", "property": "Bader charges", "method": {"name": "r²SCAN+rVV10, with Bader's analysis of the density", "program": "our DFT code", "known_error": "In our tests on over 100 crystals, our DFT code's and VASP's mean charges of an element differed by 0.01 e in the median, and by about 0.3 e at most, in perchlorates, where our DFT code's match a calculation with all the electrons."}, "notes": ["Sites are numbered by element in the order of the structure's list, and are given only where an element's atoms differ by 0.05 e or more.", "A Bader charge is not an oxidation state: in a salt it's usually smaller, and in an alloy it also counts how the atoms share the space.", "Our own script averages the atoms' charges, and gives any maximum of the density on a bond between two like atoms of a non-metal or metalloid to those atoms.", "The values leave out spin–orbit coupling.", "The remaining notes are on the crystal's structure and ground state.", "Few compounds of Pa have been made, so a missing competing phase is likelier than usual.", "r²SCAN leaves the 4f electron of trivalent Ce at the Fermi level, which can make an insulator a metal. A partly filled 4f shell has several states in r²SCAN, and a calculation can end in one that is up to 0.1 eV per atom above the lowest.", "A partly filled 5f shell has several states in r²SCAN, and a calculation can end in one that is up to 0.1 eV per atom above the lowest, with another gap and another ranking of the magnetic orders.", "r²SCAN puts the filled 5f levels of protactinium too high and the empty ones too low, so the real gap may be much wider than r²SCAN's.", "With spin–orbit coupling a gap in r²SCAN+rVV10 is usually too narrow, so it needn't be nearer the real one than the gap without.", "r²SCAN+rVV10 can choose the wrong magnetic order, or give one to a crystal that really has none."], "caution": "The crystal's structure or ground state is in some doubt; see the notes after the results.", "structure": {"cell": {"a": 8.306, "c": 19.519}, "sites": [["Na", "9d", 0.5, 0, 0.5], ["Ce", "9e", 0.5, 0, 0], ["Pa", "3a", 0, 0, 0], ["S", "6c", 0, 0, 0.2544], ["S", "18h", 0.1596, 0.8404, 0.0763]], "relaxed_in": "r²SCAN+rVV10", "starting_structure": "a calculated one from the Alexandria database"}, "values": {"mean_charges_e": {"Na": 0.87, "Ce": 1.88, "Pa": 2.23, "S": -1.31}, "charges_of_unlike_sites_e": {"S1": -1.36, "S2": -1.29}, "mean_basin_volumes_Å3": {"Na": 9.5, "Ce": 20.6, "Pa": 19.9, "S": 34.5}}, "ground_state": {"method": "r²SCAN+rVV10", "program": "our DFT code", "energy_above_hull_meV_per_atom": 41, "magnetic_order": "ferromagnetic", "kind_of_order_is_decided_in_this_method": false}, "notes_on_the_results": {"notes": ["The remaining notes are on the crystal's structure and ground state.", "The ground state's moments on protactinium are the spins alone, without the orbital moments that spin–orbit coupling brings. The real moments on protactinium, and their order, may be quite different, or they may vanish.", "The magnetic order is undecided, since the runs disagree on how the lowest states rank.", "The magnetic order is in doubt, since the runs that ranked the orders may have filled the orbitals differently."]}, "run_times": {"this_property": ["Our DFT code, r²SCAN+rVV10 single point with Bader charges (15 atoms, 98 k-points, spin-polarised): 1.7 min on 16 vCPUs (AMD EPYC)."]}}